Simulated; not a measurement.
{"title": "Diffusion of Nb through RhAl, by Al vacancies", "series": ["Guests in RhAl, on the Al site", "Nb in intermetallic compounds, on a host atom's site"], "method": "Plane-wave PAW DFT in our DFT code, in a neutral periodic cell of the ideal crystal, of fixed size, at 0 K, with no zero-point energy or spin–orbit coupling. The learned potential PET-OMat-S 1.0 proposed starting structures, and gives none of the values. r²SCAN relaxed them with quicker settings: a 2×2×2 k-mesh, a smearing of 0.2 eV, coarser grids, larger cores for a host's late metals, and plane waves that fade out around 390 eV. r²SCAN's energies are single points at those structures, on a 8×8×8 mesh (interpolated from a coarser one) with that cutoff at 450 eV and a search for lower electronic and magnetic states, and are extrapolated from a smearing of 0.1 eV to none. PBEsol, RPBE and optB86b-vdW gave single points on the coarse mesh, with spin only where r²SCAN has moments and with those structures stretched to each one's own lattice, and take r²SCAN's correction for the mesh.", "search": "The potential found 9 forms and tried 38 paths between them. r²SCAN then made 10 relaxations, screened the saddles that could matter by single points, and made 2 climbing-image elastic bands, from bent starts. No saddle's vibrations were calculated. The search allows one vacancy, within 5.4 Å of the guest, and at most one host atom on a wrong site, so it leaves out clusters of vacancies. This is diffusion through the perfect lattice, while in a real film grain boundaries are often much faster.", "definitions": "The migration barrier is the highest saddle of the lowest path found on which the guest can travel without end, over the defect's lowest form. The pair has to travel as a whole, so the vacancy must also get round the guest, or leave it and come back. A binding energy is positive where the two attract. The activation energies are the highest saddle over the lone guest on its site, with and without the cost of making the vacancy, and hold at low temperature while few guests are paired. But where a vacancy costs less than the binding energy, most guests on these sites are paired in equilibrium, so the one with equilibrium vacancies counts from the pair, and equals the migration barrier. Clusters aren't allowed for. A guest that prefers another sort of site has to pay that difference too. A removed host atom goes to a reservoir at either of two limits. Each is where the host meets that pure element (face-centred cubic Rh; face-centred cubic Al) or, if that comes first, where the other element's vacancies cost nothing. Each method has its own limits, which are named as in r²SCAN. These are outer bounds, which ignore antisites, the host's other compounds and any that the guest would form. A relaxation volume is by how much the defect would swell a free crystal, and directions are on the conventional cell's three axes.", "known_errors": "Against measurements, the main method's activation energies with equilibrium vacancies, taken at a pure element's chemical potential or midway between the two and not at these records' narrower limits, were 51% off on average (2.25 eV, and at worst 101% too high, for Mo in MoSi₂) for 10 cases in TiC, ZrC, NbC, NiAl, MoSi₂, TiSi₂, CoSi₂ and TiN, and 9 were too high. That misses our mark for the values. The other functionals erred alike. The cell's size and the search's limits explain a part. The rest, which wasn't tested, is probably that real samples are off stoichiometry, and diffuse by clusters of defects or along boundaries. So diffusion in a real film may be many decades faster. The barrier wasn't checked apart from the other terms. In tests, a final mesh 1.6 times as dense moved 9 barriers by 0.01 eV on average (0.4% of their size, and 0.03 eV at most), and 21 vacancies' formation energies by 0.03 eV on average (1.4% of their size, and 0.13 eV at most). Cells of twice the size moved 14 barriers by 0.09 eV on average (3.0% of their size, and 0.39 eV at most), and 12 vacancies' formation energies by 0.07 eV on average (2.3% of their size, and 0.29 eV at most). VASP in our DFT code's place moved 7 barriers by 0.01 eV on average (0.3% of their size, and 0.02 eV at most), and 4 vacancies' formation energies by 0.01 eV on average (0.3% of their size, and 0.02 eV at most). The search can miss a lower path or form. Of 53 routes that a test searched again, twice as hard and with other potentials, 4 ended with a saddle or a resting form over 0.1 eV lower, and 2 with one that much higher, by up to 23% of the barrier. Binding energies are less sure in proportion. The denser mesh moved 7 of them by 0.03 eV on average (9% of their size, and 0.06 eV at most), and the larger cells moved 10 by 0.04 eV (10%, and 0.14 eV at most).", "host": {"name": "RhAl", "structure": "CsCl type", "space_group": "Pm-3m (221)", "r²SCAN lattice constants, Å": [2.979, 2.979, 2.979], "r²SCAN bulk modulus, GPa": 213, "supercell": "108 sites, at least 12.64 Å from their images", "formation energy, eV per atom": {"r²SCAN": -1.16, "PBEsol": -1.09, "RPBE": -1.06, "optB86b-vdW": -1.07}, "r²SCAN mean Bader charges, e": {"Rh": -2.15, "Al": 2.15}, "r²SCAN chemical potentials, in eV from the pure elements'": {"Rh-rich (where Al vacancies cost nothing)": {"Rh": -0.2, "Al": -2.13}, "Al-rich (where Rh vacancies cost nothing)": {"Rh": -1.98, "Al": -0.34}}}, "values": {"migration barrier, eV": {"r²SCAN": 3.05, "PBEsol": 3.0, "RPBE": 2.74, "optB86b-vdW": 2.87}, "vacancy's formation energy, eV": {"against pure Al": {"r²SCAN": 2.13, "PBEsol": 2.22, "RPBE": 1.89, "optB86b-vdW": 2.02}, "Rh-rich (where Al vacancies cost nothing)": {"r²SCAN": 0.0, "PBEsol": 0.05, "RPBE": 0.0, "optB86b-vdW": 0.0}, "Al-rich (where Rh vacancies cost nothing)": {"r²SCAN": 1.78, "PBEsol": 1.98, "RPBE": 1.59, "optB86b-vdW": 1.73}}, "activation energy with equilibrium vacancies, eV": {"Rh-rich (where Al vacancies cost nothing)": {"r²SCAN": 3.05, "PBEsol": 3.0, "RPBE": 2.74, "optB86b-vdW": 2.87}, "Al-rich (where Rh vacancies cost nothing)": {"r²SCAN": 4.62, "PBEsol": 4.79, "RPBE": 4.2, "optB86b-vdW": 4.45}}, "binding energy of the lowest pair, eV": {"r²SCAN": 0.21, "PBEsol": 0.19, "RPBE": 0.13, "optB86b-vdW": 0.15}, "activation energy at a fixed concentration of vacancies, eV": {"r²SCAN": 2.84, "PBEsol": 2.81, "RPBE": 2.61, "optB86b-vdW": 2.72}, "r²SCAN binding energy of a pair 5.16 Å apart, eV": 0.18, "the path's highest hop that moves the guest": {"in which": "the guest moves 2.8 Å", "its top over the lowest pair, eV": {"r²SCAN": 3.05, "PBEsol": 3.0, "RPBE": 2.74, "optB86b-vdW": 2.87}}, "directions": "That barrier is for travel in all three dimensions.", "agreement": "r²SCAN, PBEsol, RPBE and optB86b-vdW put the migration barrier from 2.74 to 3.05 eV, a spread of 10% of r²SCAN's value."}, "rates": {"about": "Each is log₁₀ of a rate in s⁻¹, as ν exp(−E/kT) with that functional's energy. ν is 4.5 THz, the frequency in a sine-shaped well of the limiting hop's r²SCAN height, length and mass. That leaves out the entropy and the number of equivalent hops, which can add two or more decades, and an error of 0.1 eV is 0.75 decades at 400 °C.", "one pair's passages over the highest saddle": {"100 °C": {"r²SCAN": -28.5, "PBEsol": -27.9, "RPBE": -24.3, "optB86b-vdW": -26.1}, "400 °C": {"r²SCAN": -10.2, "PBEsol": -9.8, "RPBE": -7.9, "optB86b-vdW": -8.8}, "800 °C": {"r²SCAN": -1.7, "PBEsol": -1.4, "RPBE": -0.2, "optB86b-vdW": -0.8}}}, "the lowest form, in r²SCAN": {"form": "The guest is on a site of Al, 0.09 Å from its centre. Empty site: Al (2.9 Å from the guest).", "guest's nearest atoms' distances, Å": {"Rh": [2.57, 2.57, 2.57, 2.57, 2.66, 2.66, 2.66, 2.66], "Al": [3.0, 3.0, 3.0, 3.0, 3.08]}, "guest's Bader charge, e": 1.43, "guest's Bader volume, Å³": 11.9, "guest's moment, μB": 0.0, "relaxation volume, Å³": 0.8, "atoms around the guest (x y z from it, Å)": "Rh -1.51 -1.42 1.51; Rh 1.51 -1.42 -1.51; Rh 1.51 -1.42 1.51; Rh -1.51 -1.42 -1.51; Rh -1.50 1.59 1.50; Rh 1.50 1.59 -1.50; Rh -1.50 1.59 -1.50; Rh 1.50 1.59 1.50; Al 0.00 0.08 -3.00; Al 0.00 0.08 3.00; Al 3.00 0.08 0.00; Al -3.00 0.08 0.00; Al 0.00 3.08 0.00"}, "the highest saddle, in r²SCAN": {"on a hop in which": "the guest moves 2.8 Å", "guest's nearest atoms' distances, Å": {"Rh": [2.37, 2.38, 2.42, 2.44]}, "guest's Bader charge, e": 1.43, "guest's Bader volume, Å³": 13.9, "guest's moment, μB": 0.0, "relaxation volume, Å³": 6.1, "atoms around the guest (x y z from it, Å)": "Rh 1.74 0.00 -1.60; Rh -1.82 0.00 -1.54; Rh 1.61 0.00 1.80; Rh -1.70 0.00 1.75; Al -0.05 1.44 -2.83; Al -0.05 -1.44 -2.83; Al 2.94 1.47 0.12; Al 2.94 -1.47 0.12; Al -3.04 1.49 0.12; Al -3.04 -1.49 0.12; Al -0.05 1.48 3.08; Al -0.05 -1.48 3.08"}, "path": {"about": "Energies here are r²SCAN's with the quicker settings, over form A, which is the lowest with the final ones. These hops can be repeated without end, and each round advances the guest by 1.72 Å along [1 1 -1] on average.", "forms": {"A": {"energy, eV": 0.0, "form": "The guest is on a site of Al, 0.09 Å from its centre. Empty site: Al (2.9 Å from the guest)."}, "B": {"energy, eV": 0.05, "form": "The guest is on a site of Al, 0.03 Å from its centre. Empty site: Al (4.2 Å from the guest)."}}, "hops": [{"from": "A", "to": "B", "in which": "an atom of Al moves 2.88 Å", "top, eV": 2.06}, {"from": "B", "to": "A", "in which": "an atom of Al moves 2.88 Å", "top, eV": 2.06}, {"from": "A", "to": "A", "in which": "the guest moves 2.8 Å", "top, eV": 3.03}]}, "run_times": ["r²SCAN relaxation of the perfect supercell, in our DFT code (108 atoms): 87 s on 16 vCPUs (AMD EPYC).", "r²SCAN single points at the full cutoff, on the fine mesh with a search for lower electronic states, and on the coarse mesh, in our DFT code, 6 runs (107 to 108 atoms): 44 to 48 s each on one H100.", "single points in PBEsol, RPBE, optB86b-vdW, in our DFT code, 4 runs (107 to 108 atoms): 9 to 17 s each on one H100.", "relaxations of a reference crystal or molecule in each functional, in our DFT code, 8 runs (1 to 2 atoms): 4 to 16 s each on 8 vCPUs (AMD EPYC).", "a search for forms and paths with the learned potential PET-OMat-S 1.0, which only proposes structures (107 atoms): 486 s on 8 vCPUs (AMD EPYC).", "a stretch of the search for the lowest path, which is many r²SCAN relaxations and elastic bands, in our DFT code (107 atoms): 105 s on one H100.", "a search for single sites' forms with the learned potential PET-OMat-S 1.0, which only proposes structures, 2 runs (107 to 108 atoms): 39 to 154 s each on 4 vCPUs (AMD EPYC, Intel Xeon).", "r²SCAN relaxations of one site, in our DFT code, 2 runs (107 to 108 atoms): 57 to 126 s each on 8 vCPUs (AMD EPYC, AMD EPYC 9755)."]}